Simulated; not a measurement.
{"formula": "LiCr(PO4)F", "space_group": "P-1", "property": "relaxed structure and formation energy", "method": {"name": "r²SCAN+U (U = 1 eV on Cr)", "program": "dft", "known_error": "On oxides and halides with a U in our tests, it missed measured formation enthalpies by 0.03 eV per atom and volumes by 1% on average. Its competing phases and elements may have used any of our builds. Put on one zero, their energies agreed within 0.13 meV per atom in nine of ten, but about one magnetic run in fifty ended in another state."}, "notes": ["A learned potential took the relaxation's first steps, and DFT finished it. No distortion of lower symmetry was looked for, except any that an order of spins or orbitals brings, so the crystal may be unstable against one.", "The hull is built from a list of measured and predicted phases of these elements, in the same method. Most of those were relaxed by a learned potential and then loosely by DFT, which in a few left the potential's cell as it was.", "The energies of the metals with a U, and of O₂, F₂ and Cl₂, each have a shift that is fitted to measured formation enthalpies.", "In our tests on fluorides of Cr and Co, the method favoured the metal's higher valence by about 0.2 eV per metal atom, which bears on the energy above the hull.", "A label such as Cr1 counts that element's sites, in the structure's order.", "The formation energy is relative to bcc Li, Cr's fitted energy, black P (measured enthalpies usually start from red P or else from white P, which lies higher), O₂'s fitted energy and F₂'s fitted energy.", "Our list of phases has no other structure of this formula, so none was compared.", "The relaxed crystal is itself among the listed phases, one from the Materials Project.", "In our tests on oxides, the gap in r²SCAN with a U missed measured ones by 0.5 eV on average, and was about as often too wide as too narrow.", "r²SCAN+U can choose the wrong magnetic order, or give one to a crystal that really has none."], "caution": "Some of these results are doubtful; see the notes after them.", "values": {"formation_energy_eV_per_atom": -2.671, "energy_above_hull_meV_per_atom": 0, "band_gap_eV": 2.63, "gap_is_direct": false, "least_direct_gap_eV": 2.67, "density_g_per_cm3": 3.4, "volume_Å3_per_atom": 10.55, "magnetic_order": "ferromagnetic", "kind_of_order_is_decided_in_this_method": false, "net_moment_μB_per_formula_unit": 3.0, "dimensions_of_bonding": 3, "is_polar": false, "nearest_neighbours_Å": {"P–O": 1.52, "Li–F": 1.92, "Cr–O": 1.93}, "neighbours": {"Li": "1 F at 1.92 Å and 4 O at 2.02 to 2.22 Å [1 more O at 2.81 Å]", "Cr1 and Cr2": "4 O at 1.93 to 1.99 Å and 2 F at 1.94 to 1.95 Å", "P": "4 O (1 at 1.52, 2 at 1.54 and 1 at 1.56 Å)", "O1": "1 P at 1.56 Å, 1 Cr at 1.99 Å and 2 Li at 2.09 and 2.22 Å", "O2": "1 P at 1.52 Å and 1 Cr at 1.95 Å (P–O–Cr 142°)", "O3 and O4": "1 P at 1.54 Å, 1 Cr at 1.93 to 1.96 Å and 1 Li at 2.02 to 2.12 Å", "F": "1 Li at 1.92 Å and 2 Cr at 1.94 and 1.95 Å"}, "shortest_distances_of_other_pairs_Å": {"Li–Li": 3.02, "Li–Cr": 3.03, "Cr–Cr": 3.56}, "lowest_mixture_of_other_formulas": [{"formula": "LiCrP2O7", "space_group": "P2_1", "share_of_atoms": 0.688, "formation_energy_eV_per_atom": -2.537, "structure_is_from": "the Materials Project"}, {"formula": "Li3CrF6", "space_group": "C2/c", "share_of_atoms": 0.208, "formation_energy_eV_per_atom": -3.155, "structure_is_from": "the Materials Project"}, {"formula": "Cr2O3", "space_group": "R-3c", "share_of_atoms": 0.104, "formation_energy_eV_per_atom": -2.375, "structure_is_from": "the Materials Project"}], "energy_above_that_mixture_meV_per_atom": -21}, "structure": {"cell": {"a": 5.122, "b": 5.272, "c": 7.129, "alpha": 106.96, "beta": 108.29, "gamma": 98.35}, "sites": [["Li", "2i", 0.2708, 0.6165, 0.195], ["Cr", "1a", 0, 0, 0], ["Cr", "1b", 0, 0, 0.5], ["P", "2i", 0.3215, 0.6422, 0.7612], ["O", "2i", 0.1151, 0.6628, 0.8827], ["O", "2i", 0.2541, 0.7859, 0.6022], ["O", "2i", 0.3098, 0.3385, 0.6563], ["O", "2i", 0.3702, 0.2399, 0.0767], ["F", "2i", 0.1272, 0.9349, 0.2639]], "relaxed_in": "r²SCAN+U (U = 1 eV on Cr)", "before_relaxation": {"source": "a calculated one from the Materials Project", "space_group": "P-1", "cell": {"a": 5.203, "b": 5.355, "c": 7.284, "alpha": 106.98, "beta": 108.38, "gamma": 98.11}, "sites": [["Li", "2i", 0.2718, 0.6155, 0.1895], ["Cr", "1a", 0, 0, 0], ["Cr", "1b", 0, 0, 0.5], ["P", "2i", 0.3222, 0.6426, 0.7613], ["O", "2i", 0.1228, 0.6661, 0.886], ["O", "2i", 0.2543, 0.7872, 0.6058], ["O", "2i", 0.3073, 0.3402, 0.6574], ["O", "2i", 0.3692, 0.2455, 0.0827], ["F", "2i", 0.126, 0.9323, 0.2632]]}}, "notes_on_the_results": {"notes": ["Through its 4 O and 1 F, Li shares edges with 1 Li, 2 Cr and 1 P, and corners with 2 Cr and 2 P. Through its 4 O and 2 F, Cr1 shares edges with 4 Li, and corners with 2 Cr (Cr–F–Cr 133°) and 4 P. Through its 4 O and 2 F, Cr2 shares corners with 4 Li, 2 Cr (Cr–F–Cr 133°) and 4 P. Through its 4 O, P shares an edge with 1 Li, and corners with 2 Li and 4 Cr.", "The magnetic order is undecided, since the lowest states are too close to rank with confidence.", "The gap depends on the order: in r²SCAN+U and on the same k-points, another state, with opposed spins and no net moment, has a gap that is 0.26 eV wider.", "Occupations of the d shells' natural orbitals, out of 1 for each spin, with U = 1 eV on Cr: Cr1, majority 0.98 × 3, 0.30, 0.24 and minority 0.24, 0.19, 0.10, 0.08, 0.07; Cr2, majority 0.98 × 2, 0.97, 0.29, 0.23 and minority 0.23, 0.19, 0.09, 0.08, 0.07.", "The band gap is indirect, from the zone-boundary point k = (0.5, −0.5, 0) to Γ. Both edges of the gap belong to the majority spin. The least direct gap within one spin lies at the zone-boundary point k = (0.5, −0.5, 0). Here k is in the reciprocal axes of the conventional cell."]}, "run_times": {"relaxation_and_ground_state": ["The learned potential PET-OMat, first guess at the structure, which DFT may not use (16 atoms): 9 s on 4 vCPUs (AMD EPYC).", "r²SCAN+U single point, 11 runs: from 9 s (16 atoms, 45 k-points, spin-polarised, light settings) to 40 s (32 atoms, 20 k-points, spin-polarised, light settings) on 4 vCPUs (Intel Xeon), summing to 3.4 min.", "r²SCAN+U single point, 12 runs (spin-polarised): from 5 s (32 atoms, 24 k-points, light settings) to 51 s (32 atoms, 144 k-points) on 16 vCPUs, summing to 2.9 min.", "r²SCAN+U relaxation (16 atoms, 60 k-points, spin-polarised, 7 steps): 20 s on 4 vCPUs (AMD EPYC 9R45).", "r²SCAN+U single point with band energies, 2 runs (16 atoms, 288 k-points, spin-polarised): 13 s (bands at 15 k-points) and 16 s (bands at 215 k-points) on 16 vCPUs (AMD EPYC).", "r²SCAN+U single point with band energies (16 atoms, 288 k-points, bands at 75 k-points, spin-polarised): 4 s on one H100 GPU.", "Together these used 69 vCPU-minutes and 4 s of an H100."]}}